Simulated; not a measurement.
{"material": "amorphous Si₆₅P₁₅Ca₁₀Y₁₀ oxide", "nominal_atomic_percent": {"Ca": 3.42, "O": 65.81, "P": 5.13, "Si": 22.22, "Y": 3.42}, "how_its_cells_were_made": "The learned potential PET-MAD-S 1.6 cooled 6 melts of about 100 atoms (starting temperature 3900 to 4300 K) at 85 to 95 K/ps, with its pressure corrected to DFT's, to 45% of their starting temperature, and then to 300 K in a few ps. VASP, in r²SCAN+rVV10 without spin, then relaxed each glass's atoms and volume at 0 K. Springs kept the hot anions from pairing. So fast a quench leaves more disorder than a real glass has, and the composition may really crystallise or unmix.", "cells": 6, "density": {"method": "The volume that VASP's r²SCAN+rVV10 gave after the learned potential's quench.", "known_error": "It was 4% from the measured density (root mean square) in 45 oxide glasses and dense films.", "g_per_cm3": 2.64}, "thermal_conductivity": {"method": "Calculated by the harmonic theory of Allen and Feldman, in r²SCAN+rVV10 without spin, by our plane-wave PAW DFT code. That relaxed each cell's atoms again at its volume, to 0.003 eV/Å, and found its force constants by perturbation theory, at 500 eV and Γ. They were interpolated to 4×4×4 wavevectors, with the long-ranged forces of the Born charges. A mode's diffusivity sums its couplings to the others by the heat flux, and we gave that sum's delta function a Gaussian's standard deviation of 1.4 to 1.5 meV, which is four spacings of the lower half of the modes. The modes have Bose–Einstein statistics, and the structure is frozen at every temperature. Anharmonicity, the long free paths of sound waves, any electrons' heat and a film's interfaces are left out.", "known_error": "It usually reads low, and it failed its check on films. For about 55 bulk oxide glasses at room temperature, it gave a median 0.8 of the measured value, and 0.65 to 1.1 for eight in ten. About a quarter of those were measured as diffusivities, which we multiplied by our own heat capacities. For 19 oxide and nitride films the median was 0.8 too, but that range was 0.5 to 1.6, and it predicted the changes between one laboratory's films no better than assuming none. In–Zn and In–Ga–Zn oxides read 0.45 to 0.75, and no oxide of Hf or Zr could be checked. Other temperatures are nearly unchecked, and the cold values can be much lower still, as Si₃N₄'s was at 100 K.", "numerical_tests": "In tests on three to fourteen oxide cells each, other k-points, a higher cutoff or HSE06 moved the value at 300 K by under 2%. Twice the atoms moved Al₂O₃'s by 2%, and SiO₂'s by −1 ± 8%. VASP's force constants, with our own sum, agreed within 3% in two cells.", "at_300_k_w_per_m_k": 0.75, "its_standard_error_over_the_cells": 0.01, "by_cell_at_300_k_w_per_m_k": {"1": 0.753, "2": 0.707, "3": 0.762, "4": 0.741, "5": 0.776, "6": 0.76}, "thermal_diffusivity_at_300_k_mm2_per_s": 0.418, "by_temperature_w_per_m_k": {"100 K": 0.407, "150 K": 0.542, "200 K": 0.634, "250 K": 0.7, "300 K": 0.75, "400 K": 0.82, "500 K": 0.865, "600 K": 0.895}}, "minimum_thermal_conductivity": {"method": "Cahill and Pohl's formula, for comparison, with the speeds of sound from Voigt's averages of VASP's r²SCAN+rVV10 elastic constants. For those a learned potential proposed how the ions follow a strain.", "known_error": "For about 75 oxides and nitrides, the value at 300 K was a median 1.0 times the measured one, and 0.7 to 1.6 for eight in ten. Such cells' Young's moduli average about a fifth under the measured ones, so the speeds are probably a tenth low.", "longitudinal_and_transverse_speeds_km_per_s": [5.23, 3.15], "at_300_k_w_per_m_k": 0.97, "at_high_temperature_w_per_m_k": 1.1}, "thermodynamics": {"method": "Our harmonic sums over the same r²SCAN+rVV10 modes of our DFT code, at constant volume.", "known_error": "They weren't checked against measurements. They leave out anharmonicity, expansion, the glass transition and the configurational entropy.", "heat_capacity_j_per_g_k": {"100 K": 0.265, "150 K": 0.402, "200 K": 0.513, "250 K": 0.605, "300 K": 0.681, "400 K": 0.796, "500 K": 0.874, "600 K": 0.927}, "vibrational_entropy_at_300_k_j_per_k_and_mole_of_atoms": 15.7, "zero_point_energy_mev_per_atom": 97.9}, "vibrations": {"method": "Our sums over the same harmonic r²SCAN+rVV10 modes and Allen–Feldman diffusivities of our DFT code, with the cells pooled. A participation ratio is 1 where all atoms share a mode's energy equally.", "known_error": "They weren't checked against measurements. In four cells of various glasses, VASP's wavenumbers agreed within about 5 cm⁻¹ (root mean square). So small a cell describes the lowest band poorly, and overstates a localised mode's participation ratio.", "columns": ["per cent of the modes", "their mean diffusivity in mm²/s", "per cent of the conductivity at 300 K", "their mean participation ratio at Γ", "per cent of the infrared intensity at Γ, by the Born charges of every cell"], "by_wavenumber_per_cm": {"0 to 100": [7.4, 0.81, 22.7, 0.4, 0.3], "100 to 200": [14.0, 0.578, 29.8, 0.41, 1.6], "200 to 300": [12.6, 0.409, 17.6, 0.41, 3.2], "300 to 400": [12.0, 0.333, 12.3, 0.44, 4.5], "400 to 500": [11.7, 0.283, 8.8, 0.41, 10.5], "500 to 600": [6.9, 0.175, 2.7, 0.31, 3.9], "600 to 700": [4.2, 0.199, 1.5, 0.32, 2.4], "700 to 800": [5.8, 0.203, 1.7, 0.25, 4.6], "800 to 900": [4.1, 0.107, 0.5, 0.16, 5.9], "900 to 1000": [3.9, 0.093, 0.3, 0.09, 15.0], "1000 to 1100": [8.0, 0.188, 0.9, 0.19, 28.7], "1100 to 1200": [6.9, 0.252, 0.8, 0.19, 15.0], "1200 to 1300": [2.1, 0.185, 0.1, 0.08, 3.9], "1300 to 1400": [0.3, 0.045, 0.0, 0.03, 0.5]}}, "dielectric_response": {"method": "Perturbation theory in r²SCAN+rVV10 by our DFT code, on a shifted 2×2×2 mesh, with the ions' part from the harmonic modes at Γ. One soft mode can dominate that part in a cell, so these are medians over every cell.", "known_error": "These weren't themselves checked against measurements. In 356 oxide cells both constants were a median 2% above those of a method in VASP, whose static constant erred by about 25% against measured oxides. That one was 1.6 to 1.8 times too high for five of nine films with much La or Zr, and only 0.4 to 0.6 of the four highest measured constants, those of Nb₂O₅, SrTa₂O₆, LaLuO₃ and a bismuth borate.", "electronic_dielectric_constant": 2.4, "static_dielectric_constant": 5.72, "mean_born_charges_e": {"Ca": 2.39, "O": -1.68, "P": 3.46, "Si": 3.24, "Y": 3.56}}, "run_times": ["r²SCAN+rVV10 relaxation, perturbation theory with a field and Allen–Feldman sums in our DFT code, 6 runs (97 to 103 atoms): 425 to 607 s each on 16 vCPUs (AMD EPYC)."]}